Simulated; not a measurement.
{"film": "amorphous LaAlO₃", "gas": "NH₃", "bond": "Al–O", "reaction": "Al–O + NH₃ → Al–NH₂ + H–O", "method": "Plane-wave PAW DFT in VASP 6.6.1, at Γ, in fixed periodic cells with one molecule and no spin. The learned potential PET-MAD, with D3(BJ), proposed paths from each bond's roomiest sides, chose the bonds that DFT repeats, and chose the optimiser's steps. r²SCAN+rVV10 converged every minimum and saddle on its own forces at 400 eV, and relaxed down both sides of each saddle. Vibrations, and the energies that an outcome or a doubt quotes, are also at those settings. The other energies are single points at those structures, at 600 eV and with harder PAW datasets for most non-metals, in r²SCAN+rVV10, r²SCAN, rev-vdW-DF2 and PBE0-D3(BJ), of which the last three may prefer other structures. The top and the products were also tried as a triplet and with opposed spins, in r²SCAN+rVV10.", "cells": "The film is modelled by 6 periodic cells, with no surface, which were chosen from 8 for a low energy and a wide gap. First the learned potential PET-MAD-S 1.6 quenched them from the melt at a median of about 60 K/ps, with springs to keep hot anions from pairing. r²SCAN, in an earlier build of our DFT code, then aged each by keeping whichever of over 100 local disturbances lowered it, and r²SCAN+rVV10 relaxed it to zero stress. This record uses 3 of them, with their atoms relaxed again in VASP.", "atoms_in_a_cell": {"Al": 21, "La": 21, "O": 63}, "check_against_measurements": "These reactions missed our check against the literature, which is thin, and covers only H₂O and H₂ at Si–O, Ge–O, Si–Si and Si–N. With zero-point energies, r²SCAN+rVV10's lowest energies of reaction were 0.5 to 1.6 eV under four measured enthalpies, in silica, a sodium silicate and amorphous silicon, with one sign right. That mean error of 1.1 eV, or 530% of their size, misses both our first mark of 35% and the looser 0.3 eV that replaced it. Looking afterwards, we found each measured value between our lowest and typical ones, so these quickly made cells' most strained bonds are probably weaker than those that such measurements see. Only two of three measured orders were right, as H₂ came out harder to free from silicon than from its nitride. Two barriers met their mark of 25% on average, which says little: H₂'s release from silicon was 36% too high, and SiO₂'s typical barrier for H₂O matched a value that a model only extrapolates from the growth of cracks.", "known_errors": "In 14 such reactions of small molecules, all four functionals put the top too low against CCSD(T), by 0.16 to 0.23 eV on average (12 to 18%). So their agreement doesn't bound the error, and a rate may be 10³ to 10⁴ times too high at 25 °C, though tunnelling would raise the true one. Their energies of reaction were 0.03 to 0.05 eV off (4 to 8%). At 26 bonds in films, none of them a sulphide or selenide, our second DFT code agreed in r²SCAN+rVV10 to about 0.01 eV (1 to 2%). So did a 2×2×2 mesh, but for In₂O₃ and silicon's Si–Si, where it was 0.05 to 0.08 eV higher (3 to 13%). The search can miss the molecule's lowest pose near a bond, which leaves a barrier too low. The rest is by the learned potential. In a cell twice as wide, tops moved by 0.05 eV on average (3%) and products by 0.08 eV (13%), mostly down. The choice of random bonds leaves a typical value unsure by about 0.2 eV (11% of a top, and 27% of an energy of reaction), and a lowest value depends on these cells' few most strained bonds. The search is less sure in a film with a metal. In three of six such cases, twice the effort found a top or products 0.3 to 0.4 eV lower (about half the lowest values' mean size). It moved medians by up to 0.4 eV (45% of their mean size) for H₂O, and by up to 1.9 eV (160%) for HBr in Al₂O₃, so a large molecule's typical values in a dense film mean little.", "definitions": "The molecule H–Y splits across one of the film's bonds M–X, to give M–Y and X–H. Here M is Al, X is O, and Y is the molecule's N. At a metal, Y usually ends among several cations, of which M is only one and needn't be the nearest, so a film's different bonds can give much the same products. Energies over the free gas include the strain of making room in a cell of fixed volume, which a surface would spare, and which can outweigh the bonds' own energies in a dense film or for a large molecule. The molecule reacts alone, inside the film. A second molecule, a surface, a charge or a radical can lower the barrier greatly. Other reactions, as where H goes to an atom that isn't bonded to M, weren't searched, and may be easier or end lower. These products too may lie lower once they have moved further apart. The top is the path's highest saddle, and the barrier counts from the lowest minimum found before it, which is usually the intact molecule near the bond or bound to M. Its way through the film to that minimum isn't included, and may be the slower step. The potential also proposed other forms of the molecule and of the products near the path's two ends, and the ways between those and the path weren't followed. The energy of reaction is that of the products' lowest form found. Where the film relaxed lower once the gas was taken away, energies count from that. Rates are for one bond, by harmonic transition-state theory, with no tunnelling or back reaction. Only the molecule, M, X and X's own H vibrate, none more softly than 60 cm⁻¹. A prefactor goes with the barrier as given, and so holds the zero-point term. The rate at 1 bar is the rate once there times the chance that a molecule is there, in equilibrium with an ideal gas, and free energies have each gas at 1 bar. The film needn't last at these temperatures.", "search": "The cells have 257 such bonds. The potential searched 24 at random, and 24 more whose tops or products were their cell's lowest in a quicker look at the rest. At the random ones it found a saddle at 22, no path at 1 and products that didn't last at 1. Those counts aren't DFT's. At each bond with a barrier the potential then tried eight more poses of the intact molecule, and any in which the film had moved far or settled was passed over. DFT relaxed the lowest if it looked likely to add at least 0.08 eV and a tenth to the barrier, beyond any lasting change of the film at the path's start. ", "summary_eV": {"the lowest top over the free gas": {"r²SCAN+rVV10": -0.03, "r²SCAN": 0.26, "rev-vdW-DF2": 0.19, "PBE0-D3(BJ)": -0.17}, "the barrier at the bond with the lowest top": {"r²SCAN+rVV10": 0.88, "r²SCAN": 0.87, "rev-vdW-DF2": 0.92, "PBE0-D3(BJ)": 0.83}, "the lowest energy of reaction": {"r²SCAN+rVV10": -0.1, "r²SCAN": 0.2, "rev-vdW-DF2": 0.15, "PBE0-D3(BJ)": -0.27}, "a typical top over the free gas": {"r²SCAN+rVV10": 2.08, "r²SCAN": 2.39, "rev-vdW-DF2": 2.2, "PBE0-D3(BJ)": 1.97, "note": "It's over 3 bonds. M and X stay bonded at 3 of them. A doubt at one of them: With the gas taken from the path's start, the film relaxes to a form 0.37 eV over its first, so energies over the bare film may be too high by as much, and the barrier off by as much."}, "a typical barrier": {"note": "None is given at a metal, where it would mostly measure dragging a bound molecule from another cation to a crowded bond."}, "a typical energy of reaction": {"r²SCAN+rVV10": 1.46, "r²SCAN": 1.77, "rev-vdW-DF2": 1.57, "PBE0-D3(BJ)": 1.35, "note": "It's over 3 bonds. M and X stay bonded at 3 of them. A doubt at one of them: With the gas taken from the path's start, the film relaxes to a form 0.37 eV over its first, so energies over the bare film may be too high by as much, and the barrier off by as much."}}, "methods_agree_on": {"the sign of the lowest energy of reaction": false, "the sign of a typical energy of reaction": true, "the order of the bonds' tops": true, "the order of their energies of reaction": false}, "bonds": [{"cell": 1, "atoms_M_and_X": [3, 84], "chosen_for": "being typical", "outcome": "The path has one saddle. The barrier counts from another minimum of the molecule's, which lies 0.37 eV under the path's start. The molecule rests on another atom than M, and the barrier includes its move from there, where it may split more easily. M and X stay bonded in the products.", "over_the_free_gas_and_the_bare_film_eV": {"before the top": {"r²SCAN+rVV10": 1.34, "r²SCAN": 1.67, "rev-vdW-DF2": 1.48, "PBE0-D3(BJ)": 1.32}, "top": {"r²SCAN+rVV10": 1.91, "r²SCAN": 2.22, "rev-vdW-DF2": 2.06, "PBE0-D3(BJ)": 1.83}, "products": {"r²SCAN+rVV10": 1.23, "r²SCAN": 1.55, "rev-vdW-DF2": 1.36, "PBE0-D3(BJ)": 1.1}}, "barrier_eV": {"r²SCAN+rVV10": 0.57, "r²SCAN": 0.55, "rev-vdW-DF2": 0.57, "PBE0-D3(BJ)": 0.51}, "r²SCAN+rVV10": {"zero-point_energies_to_add_eV": {"before the top": 0.15, "top": 0.01, "products": 0.12}, "top's_imaginary_wavenumber_with_the_rest_of_the_film_held_per_cm": 743, "bare_film": {"M's_neighbours_Å": "O 1.74, O 1.76, O 1.76, O 1.78", "X's_neighbours_Å": "Al 1.76, Al 1.80, La 2.51", "angles_at_X_from_M_degrees": [120, 134], "distances_Å": {"M–X": 1.76}, "Bader_charges": {"M": 2.46, "X": -1.63}, "gap_at_Γ_eV": {"r²SCAN+rVV10": 3.95, "PBE0-D3(BJ)": 5.87}}, "before the top": {"distances_Å": {"M–X": 1.78, "M–Y": 2.56, "Y–H": 1.02, "X–H": 3.59}, "Bader_charges": {"M": 2.46, "X": -1.62, "Y": -1.37, "H": 0.44}, "Y's_neighbours_Å": "H 1.02, H 1.02, H 1.04, La 2.58, La 2.58", "other_bonds_changed": {"made": {"La–N(Y)": 2, "La–O": 1}, "parted": {"La–O": 1}}, "gap_at_Γ_eV": {"r²SCAN+rVV10": 3.95, "PBE0-D3(BJ)": 5.88}}, "top": {"distances_Å": {"M–X": 1.9, "M–Y": 2.08, "Y–H": 1.21, "X–H": 1.24}, "Bader_charges": {"M": 2.47, "X": -1.54, "Y": -1.58, "H": 0.54}, "other_bonds_changed": {"made": {"La–N(Y)": 2}}, "gap_at_Γ_eV": {"r²SCAN+rVV10": 3.92, "PBE0-D3(BJ)": 5.86}}, "products": {"distances_Å": {"M–X": 1.98, "M–Y": 1.95, "Y–H": 2.62, "X–H": 0.98}, "Bader_charges": {"M": 2.48, "X": -1.48, "Y": -1.58, "H": 0.62}, "Y's_neighbours_Å": "H 1.02, H 1.04, Al 1.95, La 2.58, La 2.58", "other_bonds_changed": {"made": {"La–N(Y)": 2}}, "gap_at_Γ_eV": {"r²SCAN+rVV10": 3.89, "PBE0-D3(BJ)": 5.82}}, "rates": {"25 °C": {"log10_prefactor_per_s": 15.0, "log10_rate_once_there_per_s": 5.4, "log10_rate_at_1_bar_per_s": -27.7, "its_range_over_the_methods": [-32.9, -26.4], "free_energy_of_reaction_eV": 1.83}, "400 °C": {"log10_prefactor_per_s": 13.9, "log10_rate_once_there_per_s": 9.6, "log10_rate_at_1_bar_per_s": -10.0, "its_range_over_the_methods": [-12.2, -9.4], "free_energy_of_reaction_eV": 2.49}, "900 °C": {"log10_prefactor_per_s": 13.5, "log10_rate_once_there_per_s": 11.1, "log10_rate_at_1_bar_per_s": -3.7, "its_range_over_the_methods": [-5.0, -3.4], "free_energy_of_reaction_eV": 3.32}}}}, {"cell": 2, "atoms_M_and_X": [3, 99], "chosen_for": "being typical", "outcome": "The path has one saddle. The molecule rests on another atom than M, and the barrier includes its move from there, where it may split more easily. With the rest of the film held, the reacting atoms have no unstable vibration at the top, so their softest stands in for it, and any rate is rougher. M and X stay bonded in the products.", "over_the_free_gas_and_the_bare_film_eV": {"before the top": {"r²SCAN+rVV10": 0.45, "r²SCAN": 0.75, "rev-vdW-DF2": 0.66, "PBE0-D3(BJ)": 0.28}, "top": {"r²SCAN+rVV10": 2.11, "r²SCAN": 2.41, "rev-vdW-DF2": 2.27, "PBE0-D3(BJ)": 1.89}, "products": {"r²SCAN+rVV10": 2.0, "r²SCAN": 2.29, "rev-vdW-DF2": 2.13, "PBE0-D3(BJ)": 1.78}}, "barrier_eV": {"r²SCAN+rVV10": 1.66, "r²SCAN": 1.66, "rev-vdW-DF2": 1.61, "PBE0-D3(BJ)": 1.61}, "r²SCAN+rVV10": {"zero-point_energies_to_add_eV": {"before the top": 0.14, "top": 0.09, "products": 0.12}, "bare_film": {"M's_neighbours_Å": "O 1.75, O 1.78, O 1.78, O 1.81", "X's_neighbours_Å": "Al 1.81, Al 1.81, La 2.53, La 2.84", "angles_at_X_from_M_degrees": [94, 97, 158], "distances_Å": {"M–X": 1.81}, "Bader_charges": {"M": 2.46, "X": -1.62}, "gap_at_Γ_eV": {"r²SCAN+rVV10": 4.14, "PBE0-D3(BJ)": 6.0}}, "before the top": {"distances_Å": {"M–X": 1.8, "M–Y": 3.1, "Y–H": 1.02, "X–H": 1.66}, "Bader_charges": {"M": 2.46, "X": -1.61, "Y": -1.43, "H": 0.45}, "other_bonds_changed": {"made": {"La–N(Y)": 2}}, "gap_at_Γ_eV": {"r²SCAN+rVV10": 4.22, "PBE0-D3(BJ)": 6.09}}, "top": {"distances_Å": {"M–X": 1.87, "M–Y": 2.42, "Y–H": 2.12, "X–H": 0.97}, "Bader_charges": {"M": 2.47, "X": -1.51, "Y": -1.5, "H": 0.62}, "other_bonds_changed": {"made": {"La–N(Y)": 2}}, "gap_at_Γ_eV": {"r²SCAN+rVV10": 3.87, "PBE0-D3(BJ)": 5.7}}, "products": {"distances_Å": {"M–X": 1.94, "M–Y": 2.01, "Y–H": 2.45, "X–H": 1.0}, "Bader_charges": {"M": 2.48, "X": -1.52, "Y": -1.56, "H": 0.62}, "other_bonds_changed": {"made": {"La–N(Y)": 2}}, "gap_at_Γ_eV": {"r²SCAN+rVV10": 4.05, "PBE0-D3(BJ)": 5.89}}, "atoms_about_M_at_the_top_Å": "Al(M) 0.00 0.00 0.00; O 0.67 1.57 0.40; O 0.24 -0.90 1.50; O 0.62 -0.17 -1.69; O(X) -1.62 -0.65 -0.69; N(Y) -1.87 1.01 1.17; H(H) -2.40 -0.59 -0.11; H -1.38 1.57 1.88; La -1.12 2.68 -0.72; Al -1.42 -2.26 -1.42; O -0.10 -2.98 -0.59; La -2.01 -1.26 2.24; H -2.86 1.28 1.23; O -1.13 -2.16 -3.11; O -4.01 -1.29 0.80; O -0.73 2.65 3.37; O -2.98 -2.98 -1.13; O -3.22 0.06 -3.07; La -4.53 0.39 -1.02; O -2.54 0.22 3.97; Al -3.92 -3.03 0.38", "rates": {"25 °C": {"log10_prefactor_per_s": 13.5, "log10_rate_once_there_per_s": -14.6, "log10_rate_at_1_bar_per_s": -32.4, "its_range_over_the_methods": [-37.4, -28.6], "free_energy_of_reaction_eV": 2.58}, "400 °C": {"log10_prefactor_per_s": 13.3, "log10_rate_once_there_per_s": 0.8, "log10_rate_at_1_bar_per_s": -11.9, "its_range_over_the_methods": [-14.2, -10.3], "free_energy_of_reaction_eV": 3.24}, "900 °C": {"log10_prefactor_per_s": 13.2, "log10_rate_once_there_per_s": 6.1, "log10_rate_at_1_bar_per_s": -4.8, "its_range_over_the_methods": [-6.1, -3.8], "free_energy_of_reaction_eV": 4.07}}}}, {"cell": 2, "atoms_M_and_X": [10, 86], "chosen_for": "being typical", "outcome": "The path has one saddle. The barrier counts from another minimum of the molecule's, which lies 0.18 eV under the path's start. The molecule rests on another atom than M, and the barrier includes its move from there, where it may split more easily. M and X stay bonded in the products.", "over_the_free_gas_and_the_bare_film_eV": {"top": {"r²SCAN+rVV10": 2.22, "r²SCAN": 2.53, "rev-vdW-DF2": 2.28, "PBE0-D3(BJ)": 2.2}, "products": {"r²SCAN+rVV10": 1.14, "r²SCAN": 1.47, "rev-vdW-DF2": 1.22, "PBE0-D3(BJ)": 1.15}}, "r²SCAN+rVV10": {"zero-point_energies_to_add_eV": {"before the top": 0.12, "top": -0.03, "products": 0.05}, "top's_imaginary_wavenumber_with_the_rest_of_the_film_held_per_cm": 1088, "bare_film": {"M's_neighbours_Å": "O 1.74, O 1.79, O 1.79, O 1.79", "X's_neighbours_Å": "Al 1.73, Al 1.79, La 2.60", "angles_at_X_from_M_degrees": [93, 126], "distances_Å": {"M–X": 1.79}, "Bader_charges": {"M": 2.47, "X": -1.63}, "gap_at_Γ_eV": {"r²SCAN+rVV10": 4.14, "PBE0-D3(BJ)": 6.0}}, "before the top": {"distances_Å": {"M–X": 1.77, "M–Y": 3.63, "Y–H": 1.07, "X–H": 4.17}, "Bader_charges": {"M": 2.47, "X": -1.63, "Y": -1.46, "H": 0.53}, "Y's_neighbours_Å": "H 1.02, H 1.04, H 1.07, Al 2.08, La 3.02", "other_bonds_changed": {"made": {"Al–N(Y)": 1, "Al–O": 1, "La–O": 1}}, "gap_at_Γ_eV": {"r²SCAN+rVV10": 4.18, "PBE0-D3(BJ)": 6.08}}, "top": {"distances_Å": {"M–X": 1.93, "M–Y": 1.94, "Y–H": 1.32, "X–H": 1.21}, "Bader_charges": {"M": 2.48, "X": -1.56, "Y": -1.62, "H": 0.55}, "other_bonds_changed": {"made": {"Al–O": 1, "La–O": 3, "La–N(Y)": 1}, "parted": {"La–O": 2}}, "gap_at_Γ_eV": {"r²SCAN+rVV10": 4.09, "PBE0-D3(BJ)": 5.94}}, "products": {"distances_Å": {"M–X": 1.9, "M–Y": 1.88, "Y–H": 3.13, "X–H": 1.08}, "Bader_charges": {"M": 2.49, "X": -1.57, "Y": -1.6, "H": 0.64}, "other_bonds_changed": {"made": {"Al–O": 1, "La–N(Y)": 2, "La–O": 2}, "parted": {"La–O(X)": 1, "La–O": 3}}, "gap_at_Γ_eV": {"r²SCAN+rVV10": 4.07, "PBE0-D3(BJ)": 5.89}}, "rates": {"25 °C": {"log10_prefactor_per_s": 15.5, "log10_rate_at_1_bar_per_s": -32.0, "its_range_over_the_methods": [-37.3, -31.6], "free_energy_of_reaction_eV": 1.66}, "400 °C": {"log10_prefactor_per_s": 14.4, "log10_rate_at_1_bar_per_s": -11.6, "its_range_over_the_methods": [-14.0, -11.4], "free_energy_of_reaction_eV": 2.31}, "900 °C": {"log10_prefactor_per_s": 14.2, "log10_rate_at_1_bar_per_s": -4.5, "its_range_over_the_methods": [-5.8, -4.4], "free_energy_of_reaction_eV": 3.14}}}, "doubts": ["Some of these results are doubtful; see the notes after them."], "notes_on_the_results": {"doubts": ["With the gas taken from the path's start, the film relaxes to a form 0.37 eV over its first, so energies over the bare film may be too high by as much, and the barrier off by as much."]}}, {"cell": 2, "atoms_M_and_X": [11, 102], "chosen_for": "a low top", "outcome": "The path has one saddle.", "over_the_free_gas_and_the_bare_film_eV": {"before the top": {"r²SCAN+rVV10": 0.15, "r²SCAN": 0.45, "rev-vdW-DF2": 0.33, "PBE0-D3(BJ)": 0.04}, "top": {"r²SCAN+rVV10": 0.47, "r²SCAN": 0.77, "rev-vdW-DF2": 0.64, "PBE0-D3(BJ)": 0.38}, "products": {"r²SCAN+rVV10": 0.28, "r²SCAN": 0.59, "rev-vdW-DF2": 0.48, "PBE0-D3(BJ)": 0.16}}, "barrier_eV": {"r²SCAN+rVV10": 0.32, "r²SCAN": 0.32, "rev-vdW-DF2": 0.31, "PBE0-D3(BJ)": 0.34}, "r²SCAN+rVV10": {"zero-point_energies_to_add_eV": {"before the top": 0.13, "top": -0.02, "products": 0.08}, "top's_imaginary_wavenumber_with_the_rest_of_the_film_held_per_cm": 575, "bare_film": {"M's_neighbours_Å": "O 1.72, O 1.78, O 1.79, O 1.85", "X's_neighbours_Å": "Al 1.76, Al 1.78, La 2.44, La 2.94", "angles_at_X_from_M_degrees": [99, 109, 136], "distances_Å": {"M–X": 1.78}, "Bader_charges": {"M": 2.46, "X": -1.62}, "gap_at_Γ_eV": {"r²SCAN+rVV10": 4.14, "PBE0-D3(BJ)": 6.0}}, "before the top": {"distances_Å": {"M–X": 3.26, "M–Y": 2.1, "Y–H": 1.04, "X–H": 1.94}, "Bader_charges": {"M": 2.49, "X": -1.5, "Y": -1.38, "H": 0.51}, "other_bonds_changed": {"made": {"Al(M)–O": 2, "La–O": 5}, "parted": {"Al(M)–O": 1, "La–O": 6}}, "gap_at_Γ_eV": {"r²SCAN+rVV10": 4.24, "PBE0-D3(BJ)": 6.12}}, "top": {"distances_Å": {"M–X": 3.1, "M–Y": 1.97, "Y–H": 1.39, "X–H": 1.17}, "Bader_charges": {"M": 2.49, "X": -1.48, "Y": -1.43, "H": 0.58}, "other_bonds_changed": {"made": {"Al(M)–O": 2, "La–O": 5}, "parted": {"Al(M)–O": 1, "La–O": 6}}, "gap_at_Γ_eV": {"r²SCAN+rVV10": 4.26, "PBE0-D3(BJ)": 6.15}}, "products": {"distances_Å": {"M–X": 3.22, "M–Y": 1.94, "Y–H": 2.48, "X–H": 0.98}, "Bader_charges": {"M": 2.48, "X": -1.49, "Y": -1.5, "H": 0.65}, "other_bonds_changed": {"made": {"Al(M)–O": 2, "La–O": 5, "La–N(Y)": 1}, "parted": {"Al(M)–O": 1, "La–O": 5}}, "gap_at_Γ_eV": {"r²SCAN+rVV10": 4.12, "PBE0-D3(BJ)": 5.96}}, "rates": {"25 °C": {"log10_prefactor_per_s": 15.2, "log10_rate_once_there_per_s": 9.8, "log10_rate_at_1_bar_per_s": -2.8, "its_range_over_the_methods": [-7.9, -1.3], "free_energy_of_reaction_eV": 0.82}, "400 °C": {"log10_prefactor_per_s": 14.0, "log10_rate_once_there_per_s": 11.6, "log10_rate_at_1_bar_per_s": 1.2, "its_range_over_the_methods": [-1.0, 1.9], "free_energy_of_reaction_eV": 1.44}, "900 °C": {"log10_prefactor_per_s": 13.6, "log10_rate_once_there_per_s": 12.2, "log10_rate_at_1_bar_per_s": 2.8, "its_range_over_the_methods": [1.5, 3.2], "free_energy_of_reaction_eV": 2.21}}}, "doubts": ["Some of these results are doubtful; see the notes after them."], "notes_on_the_results": {"doubts": ["With the gas taken from the path's start, the film relaxes to a form 0.64 eV over its first, so energies over the bare film may be too high by as much, and the barrier off by as much."]}}, {"cell": 3, "atoms_M_and_X": [7, 59], "chosen_for": "a low top and low products", "outcome": "The path has one saddle.", "over_the_free_gas_and_the_bare_film_eV": {"before the top": {"r²SCAN+rVV10": -0.92, "r²SCAN": -0.61, "rev-vdW-DF2": -0.72, "PBE0-D3(BJ)": -1.0}, "top": {"r²SCAN+rVV10": -0.03, "r²SCAN": 0.26, "rev-vdW-DF2": 0.19, "PBE0-D3(BJ)": -0.17}, "products": {"r²SCAN+rVV10": -0.1, "r²SCAN": 0.2, "rev-vdW-DF2": 0.15, "PBE0-D3(BJ)": -0.27}}, "barrier_eV": {"r²SCAN+rVV10": 0.88, "r²SCAN": 0.87, "rev-vdW-DF2": 0.92, "PBE0-D3(BJ)": 0.83}, "r²SCAN+rVV10": {"zero-point_energies_to_add_eV": {"before the top": 0.16, "top": 0.02, "products": 0.1}, "top's_imaginary_wavenumber_with_the_rest_of_the_film_held_per_cm": 298, "bare_film": {"M's_neighbours_Å": "O 1.78, O 1.78, O 1.78, O 1.79", "X's_neighbours_Å": "Al 1.78, Al 1.90, Al 2.06, La 2.67", "angles_at_X_from_M_degrees": [91, 92, 175], "distances_Å": {"M–X": 1.78}, "Bader_charges": {"M": 2.47, "X": -1.65}, "gap_at_Γ_eV": {"r²SCAN+rVV10": 4.15, "PBE0-D3(BJ)": 6.04}}, "before the top": {"distances_Å": {"M–X": 1.88, "M–Y": 2.02, "Y–H": 1.03, "X–H": 2.17}, "Bader_charges": {"M": 2.49, "X": -1.64, "Y": -1.47, "H": 0.48}, "gap_at_Γ_eV": {"r²SCAN+rVV10": 4.18, "PBE0-D3(BJ)": 6.07}}, "top": {"distances_Å": {"M–X": 2.3, "M–Y": 1.9, "Y–H": 1.39, "X–H": 1.12}, "Bader_charges": {"M": 2.47, "X": -1.55, "Y": -1.63, "H": 0.58}, "other_bonds_changed": {"made": {"La–N(Y)": 1}}, "gap_at_Γ_eV": {"r²SCAN+rVV10": 4.23, "PBE0-D3(BJ)": 6.12}}, "products": {"distances_Å": {"M–X": 2.33, "M–Y": 1.9, "Y–H": 1.74, "X–H": 1.0}, "Bader_charges": {"M": 2.47, "X": -1.54, "Y": -1.66, "H": 0.64}, "other_bonds_changed": {"made": {"La–N(Y)": 1}}, "gap_at_Γ_eV": {"r²SCAN+rVV10": 4.21, "PBE0-D3(BJ)": 6.11}}, "atoms_about_M_at_the_top_Å": "Al(M) 0.00 0.00 0.00; O 1.69 0.07 -0.52; O -0.63 -1.55 -0.57; O -0.59 1.50 -0.75; N(Y) 0.38 0.39 1.82; H(H) -1.00 0.50 1.71; O(X) -1.96 0.41 1.14; H 0.67 1.34 2.10; H 0.34 -0.28 2.59; Al -2.25 1.98 0.02; La 2.48 -1.50 1.37; O -0.29 -2.07 2.68; La -2.33 -2.21 1.35; O 1.55 2.88 2.16; O -1.85 3.18 1.35; Al -3.47 0.70 2.16; O -3.98 1.37 0.42; O -2.50 0.11 3.70", "rates": {"25 °C": {"log10_prefactor_per_s": 15.1, "log10_rate_once_there_per_s": 0.2, "log10_rate_at_1_bar_per_s": 0.2, "its_range_over_the_methods": [-0.4, 1.1], "free_energy_of_reaction_eV": 0.48}, "400 °C": {"log10_prefactor_per_s": 14.0, "log10_rate_once_there_per_s": 7.4, "log10_rate_at_1_bar_per_s": 4.5, "its_range_over_the_methods": [2.2, 5.5], "free_energy_of_reaction_eV": 1.14}, "900 °C": {"log10_prefactor_per_s": 13.6, "log10_rate_once_there_per_s": 9.9, "log10_rate_at_1_bar_per_s": 4.5, "its_range_over_the_methods": [3.2, 5.1], "free_energy_of_reaction_eV": 1.98}}}}], "run_times": ["r²SCAN+rVV10 relaxation of the film alone, in VASP, 3 runs (105 atoms): 484 to 6,739 s each on 16 vCPUs (AMD EPYC, Intel Xeon).", "a search for the reaction's paths with the learned potential PET-MAD and D3(BJ), 3 runs (109 atoms): 7,538 to 11,601 s each on 8 vCPUs (AMD EPYC).", "r²SCAN+rVV10 search for the saddle and its two sides, in VASP, with the learned potential PET-MAD choosing the steps, 5 runs (109 atoms): 2,704 to 11,983 s each on 16 vCPUs (AMD EPYC, Intel Xeon).", "r²SCAN+rVV10 relaxation of the products, in VASP, with the learned potential PET-MAD choosing the steps, 5 runs (109 atoms): 533 to 1,864 s each on 16 vCPUs (AMD EPYC, Intel Xeon).", "r²SCAN+rVV10 relaxation of the film once the gas is taken out, in VASP, with the learned potential PET-MAD choosing the steps, 6 runs (105 atoms): 488 to 12,075 s each on 16 vCPUs (AMD EPYC, Intel Xeon).", "a search for the molecule's other poses with the learned potential PET-MAD and D3(BJ), 5 runs (109 atoms): 101 to 143 s each on 4 vCPUs (AMD EPYC, Intel Xeon).", "single points in r²SCAN+rVV10, then rev-vdW-DF2, then r²SCAN, then PBE0-D3(BJ), in VASP, 19 runs (4 to 109 atoms): 165 to 15,362 s each on 16 vCPUs (AMD EPYC, Intel Xeon).", "r²SCAN+rVV10 vibrations of the reacting atoms, by finite differences, in VASP, 20 runs (105 to 109 atoms): 1,225 to 13,841 s each on 16 vCPUs (AMD EPYC, Intel Xeon).", "r²SCAN+rVV10 single points with no spin, opposed spins and as a triplet, in VASP, 10 runs (109 atoms): 1,456 to 4,194 s each on 16 vCPUs (AMD EPYC, Intel Xeon).", "r²SCAN+rVV10 relaxation of the intact molecule, in VASP, with the learned potential PET-MAD choosing the steps, 2 runs (109 atoms): 265 to 305 s each on 16 vCPUs (AMD EPYC).", "r²SCAN+rVV10 relaxation and vibrations of the free gas, in VASP (4 atoms): 650 s on 16 vCPUs (Intel Xeon)."]}